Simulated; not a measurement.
{"formula": "Sc3AuZn8", "space_group": "R3m", "property": "orbital make-up of the electronic states", "method": {"name": "r²SCAN, with Löwdin's projections of the states", "program": "our DFT code", "known_error": "In our tests on 61 crystals, our DFT code and VASP agreed within 0.05 eV on a centre and 1 point on a share nine times in ten, but another choice of orbitals often changes a share by 10 to 60% of itself, and typically moves a centre by 0.1 eV, or by 0.3 for an early metal's d and 0.7 for a metal's p."}, "notes": ["Our DFT code projects the states on free atoms' orbitals, made orthogonal by Löwdin's method, and our own script averages over energy, so counts and shares are approximate.", "A shell's centre is the mean energy of the middle 80% of its filled states, over all its element's atoms, and its marks are the means around their 10% and 90% points. Its count includes its share of the bonds, so a formally empty shell has one too.", "In our tests against measurement (in arXiv:1505.05245 and arXiv:2007.11150), r²SCAN put the d states of Zn and Cd 1.6 to 3.2 eV too high.", "Energies are from the Fermi level, and states are counted down to −12 eV, or −17 for Sc 3d and Zn 3d. A shell may have gaps between its marks, so its centre is a mean and needn't be a level. Weight in a distant band can pull a mark far out, and the centre too.", "Densities of states are of both spins, and are converged to about 5%, except beside narrow peaks and in dips. Those at the Fermi level are averaged over about 0.1 eV, so beside a steep edge they take in its tail.", "The rest of the states lies in shells that aren't named, such as most elements' outer s, or in no orbital, as between the atoms. Most metals' empty p shells aren't projected on, so their neighbours' counts and shares take in part of that weight.", "The d shell of Sc is wide enough to take in part of the neighbours' states, so its weight in the filled states and at the Fermi level can be too high.", "These states are calculated without spin–orbit coupling, which would split Au 5d."], "values": {"filled_shells": {"Sc 3d": {"electrons_per_atom": 2.2, "centre_eV": -1.74, "lower_mark_eV": -5.9, "upper_mark_eV": -0.2}, "Au 5d": {"electrons_per_atom": 9.7, "centre_eV": -5.05, "lower_mark_eV": -6.2, "upper_mark_eV": -4.1}, "Zn 3d": {"electrons_per_atom": 10.0, "centre_eV": -7.74, "lower_mark_eV": -8.4, "upper_mark_eV": -7.2}}, "states_at_the_fermi_level_per_eV_per_atom": 0.45, "mean_states_per_eV_per_atom_in_ranges_from_the_fermi_level": {"−1.5 to 0 eV": 0.42, "−0.3 to 0 eV": 0.46, "0 to 0.3 eV": 0.46, "0 to 1.5 eV": 0.61}, "shares_at_the_fermi_level_percent": {"Sc 3d": 61, "Zn 3d": 2, "Au 5d": 1, "the rest": 36}, "states_at_the_fermi_level_per_eV_per_atom_of_its_element": {"Sc 3d": 1.1, "Au 5d": 0.055, "Zn 3d": 0.012}}, "structure": {"cell": {"a": 5.126, "c": 25.334}, "sites": [["Sc", "3a", 0, 0, 0], ["Sc", "3a", 0, 0, 0.1257], ["Sc", "3a", 0, 0, 0.5068], ["Au", "3a", 0, 0, 0.6269], ["Zn", "3a", 0, 0, 0.3144], ["Zn", "3a", 0, 0, 0.8152], ["Zn", "9b", 0.1656, 0.8344, 0.3982], ["Zn", "9b", 0.1665, 0.8335, 0.8976]], "relaxed_in": "r²SCAN", "starting_structure": "a calculated one from the Alexandria database"}, "ground_state": {"method": "r²SCAN", "program": "our DFT code", "energy_above_hull_meV_per_atom": 49, "magnetic_order": "none"}, "notes_on_the_results": {"notes": ["Within 1.5 eV of the Fermi level the density of states, per eV and atom and averaged over about 0.1 eV, is highest (0.89) at +0.55 eV. Within 1.5 eV of the Fermi level it is lowest (0.36) at −1.25 eV."]}, "run_times": {"this_property": ["Our DFT code, r²SCAN single point with density of states (12 atoms, 8×8×8 k-mesh, 15×15×15 k-mesh for the density of states): 62 s on 16 vCPUs (AMD EPYC)."]}}